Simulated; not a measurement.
{"formula": "KCo2RhCl8", "space_group": "R-3", "property": "refractive index and optical absorption", "method": {"name": "r²SCAN+U+rVV10 by independent particles, moved to HSE06's gap, without excitons, local fields, phonons or spin–orbit coupling", "program": "dft", "known_error": "We have no test on magnets, and in our tests on 54 other crystals with direct gaps over 1.2 eV, it missed the refractive index measured below the gap by 3% on average."}, "notes": ["In a magnet one shift for all transitions is crude, and those within an ion's own shell, which colour many such crystals, are missing.", "The onsets share the error of HSE06's gap. In our tests on 44 magnetic insulators of 3d metals, HSE06 missed the measured gap, mostly an edge of absorption, by 0.7 eV on average, and was usually too wide.", "Coordinates of k are in the reciprocal axes of the conventional cell.", "The remaining notes are on the crystal's structure and ground state.", "In our tests on five chlorides and bromides, the gap in r²SCAN with a U was up to 1.5 eV too narrow.", "r²SCAN+U+rVV10 can choose the wrong magnetic order, or give one to a crystal that really has none."], "caution": "The crystal's structure or ground state is in some doubt; see the notes after the results.", "values": {"refractive_index_at_long_wavelengths": 1.98, "electronic_permittivity": 3.91, "refractive_index_at_589_nm": 2.08, "refractive_index_at_589_nm_by_polarisation": {"across c": 2.07, "along c": 2.08}, "birefringence_at_long_wavelengths": 0.003, "birefringence_at_589_nm": 0.005, "abbe_number": 11, "onset_of_direct_absorption_at_1_per_μm_eV": 2.99, "onset_above_band_gap_eV": 0.02, "onset_of_direct_absorption_at_10_per_μm_eV": 3.22, "direct_absorption_at_589_nm_per_μm": 0, "efficiency_of_an_ideal_solar_cell_0.5_μm_thick_by_direct_absorption_percent": 4.6}, "structure": {"cell": {"a": 6.066, "c": 26.396}, "sites": [["K", "3a", 0, 0, 0], ["Co", "6c", 0, 0, 0.2412], ["Rh", "3b", 0, 0, 0.5], ["Cl", "6c", 0, 0, 0.3247], ["Cl", "18f", 0.0295, 0.3282, 0.5517]], "relaxed_in": "r²SCAN+U+rVV10 (U = 2.3 eV on Co)", "starting_structure": "a calculated one from the Alexandria database"}, "ground_state": {"method": "r²SCAN+U+rVV10", "program": "dft", "energy_above_hull_meV_per_atom": 79, "magnetic_order": "ferromagnetic", "kind_of_order_is_decided_in_this_method": false}, "notes_on_the_results": {"notes": ["Every transition is moved up by 1.09 eV, which makes the least direct gap 2.98 eV, as in HSE06. That is also its band gap, to within 0.02 eV.", "The transition across r²SCAN+U+rVV10's least direct gap, at the zone-boundary point k = (0, 0.5, 1), is forbidden or nearly so: its Kane energy 2|p|²/m is under 0.01 eV. The first transition at that point whose mean Kane energy is 1 eV or more lies 1.91 eV higher.", "The polarisations' onsets lie close together: their spread, from where one reaches 1 per μm to where all do, is 0.06 eV.", "Up to 10 eV, the mean ε₂, smoothed by 0.1 eV, has 5 peaks, of which the lowest in energy and the most prominent are 2.1 at 3.4 eV, 2.8 at 4.9 eV, 2.5 at 5.8 eV and 3.0 at 6.7 eV.", "Sunlight (AM1.5G) offers 2.0 mA/cm² above the band gap of 2.97 eV, of which a film 500 nm thick on a mirror, with no reflection at its front, absorbs 1.9. With only the radiative loss of a perfect absorber with that gap, a film's efficiency would be 4.6%.", "The remaining notes are on the crystal's structure and ground state.", "The magnetic order is undecided, since the lowest states are too close to rank with confidence."]}, "run_times": {"this_property": ["HSE06 single point with band energies (12 atoms, 32 k-points, bands at 2 k-points, spin-polarised): 73 s on 16 vCPUs (Intel Xeon).", "r²SCAN+U+rVV10 single point with independent-particle optics (12 atoms, 200 k-points, 129 bands, k·p interpolation between the k-points, spin-polarised): 63 s on 16 vCPUs (Intel Xeon).", "r²SCAN+U+rVV10 single point with independent-particle optics (12 atoms, 200 k-points, 1 k-point for the optics, 36 empty bands, spin-polarised): 50 s on 16 vCPUs (Intel Xeon).", "Together these used 50 vCPU-minutes."]}}